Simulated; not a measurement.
{"formula": "Sc2RuAg3", "space_group": "P4/mmm", "property": "plasma frequency and Fermi velocity", "method": {"name": "r²SCAN", "program": "The DFT code and BoltzTraP2 26.3.1", "known_error": "In our tests on 28 metals, its plasma frequencies missed the measured ones by 13% in the median and were mostly too high, most of all in the magnets Fe and FeSn, at 1.7 and 2.6 times the measured."}, "notes": ["BoltzTraP2 interpolated the bands from 192 irreducible k-points. The sums over the Fermi surface are at 300 K, without spin–orbit coupling. The plasma frequency is Drude's, unscreened. All electrons are taken to have one mean free path λ, which isn't calculated. Correlations that make electrons heavier are left out."], "structure": {"cell": {"a": 3.286, "c": 9.883}, "sites": [["Sc", "2g", 0, 0, 0.1532], ["Ru", "1c", 0.5, 0.5, 0], ["Ag", "1b", 0, 0, 0.5], ["Ag", "2h", 0.5, 0.5, 0.3366]], "relaxed_in": "r²SCAN", "starting_structure": "a calculated one, made by putting other elements into a structure from the Materials Project or the Crystallography Open Database and relaxing it with the learned potential PET-OMat"}, "values": {"plasma_frequency_eV": 5.0, "rms_fermi_velocity_1e5_m_per_s": 7.07, "resistivity_times_mean_free_path_1e-16_ohm_m2": 14.7, "lowest_plasma_frequency_eV": 4.08, "highest_plasma_frequency_eV": 6.46, "resistivity_times_mean_free_path_along_best_axis_1e-16_ohm_m2": 9.23, "resistivity_times_mean_free_path_along_worst_axis_1e-16_ohm_m2": 21.0}, "ground_state": {"method": "r²SCAN", "program": "dft", "energy_above_hull_meV_per_atom": 12, "magnetic_order": "none"}, "notes_on_the_results": {"notes": ["The plasma frequency is 4.08 eV in the ab plane and 6.46 along c, with a root mean square of 5.00. On their own k-mesh, these sums have 0.34 states per eV and atom at the Fermi level.", "The resistivity times λ is 21.0 × 10⁻¹⁶ Ω m² in the ab plane and 9.23 along c, with a harmonic mean of 14.7."]}, "run_times": {"this_property": ["r²SCAN single point with band energies, 3 runs (6 atoms, 392 k-points): from 14 s (bands at 84 k-points) to 24 s (bands at 320 k-points) on 4 vCPUs (AMD EPYC), summing to 56 s.", "BoltzTraP2, band interpolation and Boltzmann transport, 2 runs (6 atoms, 5 bands): 8 s (84 irreducible k-points) and 10 s (192 irreducible k-points) on 4 vCPUs (AMD EPYC).", "Together these used 4.9 vCPU-minutes."]}}